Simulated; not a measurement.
{"formula": "LaCuO3", "space_group": "P2_1/c", "property": "band gap", "method": {"name": "HSE06, without phonons or spin–orbit coupling, but for the values that name the coupling", "program": "dft", "known_error": "In our one test on a compound with trivalent Cu, Ag or Au, the mixed-valent AgO, HSE06's gap was a few tenths of an eV narrower than the measured one, though it often overstates other metals' gaps between d levels."}, "notes": ["If this gap lies between the filled and the empty d levels of Cu, HSE06 may overstate it, since in pyrite it sets such levels over 1 eV farther apart than GW does (Zhang and Jiang, 2021, Front. Chem. 9, 747972).", "HSE06's band edges were sought on its k-mesh, at points where the ground state's bands lie at or near their edges, and where its own levels pointed to a narrower gap. So a place that symmetry doesn't fix is usually taken from those bands, and is only rough.", "Coordinates of k are in the reciprocal axes of the conventional cell."], "structure": {"cell": {"a": 7.138, "b": 4.978, "c": 9.357, "beta": 115.57}, "sites": [["La", "4e", 0.2179, 0.2389, 0.1317], ["Cu", "4e", 0.4098, 0.7199, 0.0313], ["O", "4e", 0.1491, 0.7231, 0.5166], ["O", "4e", 0.3218, 0.0983, 0.4197], ["O", "4e", 0.4794, 0.0011, 0.8344]], "relaxed_in": "r²SCAN", "starting_structure": "a calculated one from the Alexandria database"}, "values": {"band_gap_eV": 2.68, "gap_type": "indirect, but nearly direct", "valence_top_at": "near k = (0.23, 0.32, 0.03)", "conduction_bottom_at": "zone-boundary point k = (0.5, 0, 0)", "least_direct_gap_eV": 2.7, "least_direct_gap_at": "near k = (0.23, 0.32, 0.03)", "band_gap_with_spin_orbit_eV": 2.67}, "ground_state": {"method": "r²SCAN", "program": "dft", "energy_above_hull_meV_per_atom": 130, "band_gap_eV": 1.22, "magnetic_order": "none"}, "notes_on_the_results": {"notes": ["The gap with spin–orbit coupling is HSE06's, less the 0.01 eV that the coupling takes from the gap in r²SCAN on this structure.", "In hindsight, the test on AgO probably shows no error of HSE06's.", "The remaining notes are on the crystal's structure and ground state.", "The crystal lies 130 meV per atom above another structure of this formula, a measured one (COD 1551940) in space group R-3c."]}, "run_times": {"this_property": ["HSE06 single point with band energies (20 atoms, 48 k-points, bands at 6 k-points): 47 s on 16 vCPUs (Intel Xeon).", "r²SCAN+SOC single point with band energies (20 atoms, 36 k-points, with a search for the band edges over many further k-points): 23 s on 16 vCPUs (Intel Xeon).", "Together these used 19 vCPU-minutes.", "Of these, the runs added for a study of the band edges with spin–orbit coupling (methods run: r²SCAN+SOC) used 6.1 vCPU-minutes.", "A calculation may also rest on runs that weren't added for it."]}}